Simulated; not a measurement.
{"series": "N on O's site in different crystals, at a charge of +5, as a scatterer of heat", "what_changes": "the host, in order of its own conductivity", "about": "These values are gathered from the members' own records, and the series may have further members that aren't given here. A pair of members is compared in the methods that have both. The methods disagree on it if two put it in opposite orders, each by more than any stated margin, and it's otherwise too close to tell if one is within that margin. Signs are counted likewise. A percentage is null where the mean size is within the margin. Agreement between methods doesn't show that they're right.", "quantities": [{"quantity": "the thermal resistivity that 1e20 defects per cm³ add at 300 K, in m K/kW", "methods_and_checks": ["Each value is from VASP's force constants in that method, our T-matrix for one defect, and phono3py's Boltzmann equation, with our own sum over the three lowest branches. HSE06 and PBEsol take part of their force constants from r²SCAN, so the three aren't independent. Scattering by free carriers is left out, and for dopants that give them the measured added resistivity is typically four times r²SCAN's. For other impurities r²SCAN's is typically off by a factor of 1.6, either way. Both missed our pass mark of 1.5. Defects nearly always lower the conductivity, so the tally of signs says little here."], "members": [{"member": "α-Ga2O3", "note": "In r²SCAN the guest has moved 1.6 Å off the site of the O that it replaces, so it isn't a plain substitution, and is more like an interstitial beside a vacancy.", "r²SCAN": 42.0, "HSE06": 44.7, "PBEsol": 44.8}, {"member": "Al2O3", "note": "In r²SCAN the guest has moved 1.5 Å off the site of the O that it replaces, so it isn't a plain substitution, and is more like an interstitial beside a vacancy.", "r²SCAN": 15.6, "HSE06": 15.9, "PBEsol": 17.0}], "agreement": {"all methods": {"on_each_member's_sign": {"agree": 2, "disagree": 0}, "on_each_pair's_order": {"agree": 1, "disagree": 0}}, "HSE06 against r²SCAN": {"on_each_member's_sign": {"agree": 2, "disagree": 0}, "on_each_pair's_order": {"agree": 1, "disagree": 0}, "mean_difference": 1.5, "mean_absolute_difference_as_percent_of_the_mean_size": 5.2, "mean_absolute_difference_in_changes_between_members_as_percent_of_their_mean_size": 9.1}, "PBEsol against r²SCAN": {"on_each_member's_sign": {"agree": 2, "disagree": 0}, "on_each_pair's_order": {"agree": 1, "disagree": 0}, "mean_difference": 2.1, "mean_absolute_difference_as_percent_of_the_mean_size": 7.3, "mean_absolute_difference_in_changes_between_members_as_percent_of_their_mean_size": 5.3}}}, {"quantity": "the fall in the conductivity, as a mean over directions, at 300 K with 1e20 defects per cm³, in per cent", "methods_and_checks": ["Each value is from VASP's force constants in that method, our T-matrix for one defect, and phono3py's Boltzmann equation, with our own sum over the three lowest branches. HSE06 and PBEsol take part of their force constants from r²SCAN, so the three aren't independent. Scattering by free carriers is left out, and for dopants that give them the measured added resistivity is typically four times r²SCAN's. For other impurities r²SCAN's is typically off by a factor of 1.6, either way. Both missed our pass mark of 1.5. Defects nearly always lower the conductivity, so the tally of signs says little here."], "members": [{"member": "α-Ga2O3", "note": "In r²SCAN the guest has moved 1.6 Å off the site of the O that it replaces, so it isn't a plain substitution, and is more like an interstitial beside a vacancy.", "r²SCAN": 40.5, "HSE06": 39.4, "PBEsol": 40.3}, {"member": "Al2O3", "note": "In r²SCAN the guest has moved 1.5 Å off the site of the O that it replaces, so it isn't a plain substitution, and is more like an interstitial beside a vacancy.", "r²SCAN": 37.7, "HSE06": 36.8, "PBEsol": 37.9}], "agreement": {"margin": 1.0, "all methods": {"on_each_member's_sign": {"agree": 2, "disagree": 0}, "on_each_pair's_order": {"agree": 1, "disagree": 0}}, "HSE06 against r²SCAN": {"on_each_member's_sign": {"agree": 2, "disagree": 0}, "on_each_pair's_order": {"agree": 1, "disagree": 0}, "mean_difference": -1.0, "mean_absolute_difference_as_percent_of_the_mean_size": 2.6, "mean_absolute_difference_in_changes_between_members_as_percent_of_their_mean_size": 7.1}, "PBEsol against r²SCAN": {"on_each_member's_sign": {"agree": 2, "disagree": 0}, "on_each_pair's_order": {"agree": 1, "disagree": 0}, "mean_difference": 0.0, "mean_absolute_difference_as_percent_of_the_mean_size": 0.5, "mean_absolute_difference_in_changes_between_members_as_percent_of_their_mean_size": 14.3}}}, {"quantity": "the guest's mean stiffness against being moved alone, as a change in per cent from that of the atom that it replaces", "methods_and_checks": ["Each value is from VASP's force constants in that method, our T-matrix for one defect, and phono3py's Boltzmann equation, with our own sum over the three lowest branches. HSE06 and PBEsol take part of their force constants from r²SCAN, so the three aren't independent. Scattering by free carriers is left out, and for dopants that give them the measured added resistivity is typically four times r²SCAN's. For other impurities r²SCAN's is typically off by a factor of 1.6, either way. Both missed our pass mark of 1.5."], "members": [{"member": "α-Ga2O3", "note": "In r²SCAN the guest has moved 1.6 Å off the site of the O that it replaces, so it isn't a plain substitution, and is more like an interstitial beside a vacancy.", "r²SCAN": 131.0, "HSE06": 167.0, "PBEsol": 140.0}, {"member": "Al2O3", "note": "In r²SCAN the guest has moved 1.5 Å off the site of the O that it replaces, so it isn't a plain substitution, and is more like an interstitial beside a vacancy.", "r²SCAN": 93.0, "HSE06": 122.0, "PBEsol": 98.0}], "agreement": {"margin": 2.0, "all methods": {"on_each_member's_sign": {"agree": 2, "disagree": 0}, "on_each_pair's_order": {"agree": 1, "disagree": 0}}, "HSE06 against r²SCAN": {"on_each_member's_sign": {"agree": 2, "disagree": 0}, "on_each_pair's_order": {"agree": 1, "disagree": 0}, "mean_difference": 32.5, "mean_absolute_difference_as_percent_of_the_mean_size": 29.0, "mean_absolute_difference_in_changes_between_members_as_percent_of_their_mean_size": 18.4}, "PBEsol against r²SCAN": {"on_each_member's_sign": {"agree": 2, "disagree": 0}, "on_each_pair's_order": {"agree": 1, "disagree": 0}, "mean_difference": 7.0, "mean_absolute_difference_as_percent_of_the_mean_size": 6.2, "mean_absolute_difference_in_changes_between_members_as_percent_of_their_mean_size": 10.5}}}]}